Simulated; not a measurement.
{"formula": "Nb6PtIn", "space_group": "Pm-3", "property": "relaxed structure and formation energy", "method": {"name": "r²SCAN", "program": "dft", "known_error": "On alloys and other crystals with few anions or none in our tests, it missed measured formation enthalpies by 0.05 eV per atom and volumes by 1.5% on average. Its competing phases and elements may have used any of our builds. Put on one zero, their energies agreed within 0.13 meV per atom in nine of ten, but about one magnetic run in fifty ended in another state."}, "notes": ["A learned potential took the relaxation's first steps, and DFT finished it. No distortion of lower symmetry was looked for, except any that an order of spins or orbitals brings, so the crystal may be unstable against one.", "The values with spin–orbit coupling rest on a further run, with no atom moved. All the others leave it out.", "The hull is built from a list of measured and predicted phases of these elements, in the same method. Most of those were relaxed by a learned potential and then loosely by DFT, which in a few left the potential's cell as it was.", "In our tests the cohesive energies of 22 transition metals missed by 0.4 eV per atom on average, and a compound carries its elements' errors in proportion.", "The states at the Fermi level are averaged over about 0.1 eV.", "The formation energy is relative to bcc Nb, fcc Pt and tetragonal In.", "Our list of phases has no other structure of this formula, so none was compared."], "structure": {"cell": {"a": 5.235}, "sites": [["Nb", "6f", 0.242, 0, 0.5], ["Pt", "1a", 0, 0, 0], ["In", "1b", 0.5, 0.5, 0.5]], "relaxed_in": "r²SCAN", "before_relaxation": {"source": "a calculated one, made by putting other elements into a structure from the Materials Project or the Crystallography Open Database and relaxing it with the learned potential PET-OMat", "space_group": "Pm-3", "cell": {"a": 5.271}, "sites": [["Nb", "6f", 0.2438, 0, 0.5], ["Pt", "1a", 0, 0, 0], ["In", "1b", 0.5, 0.5, 0.5]]}}, "values": {"formation_energy_eV_per_atom": -0.244, "energy_above_hull_meV_per_atom": 35, "cohesive_energy_eV_per_atom": 6.08, "band_gap_eV": 0.0, "states_at_fermi_level_per_eV_per_atom": 1.54, "unenhanced_sommerfeld_coefficient_mJ_per_K2_per_mol_of_atoms": 3.62, "density_g_per_cm3": 10.04, "volume_Å3_per_atom": 17.93, "magnetic_order": "none", "formation_energy_with_spin_orbit_eV_per_atom": -0.253, "band_gap_with_spin_orbit_eV": 0.0, "states_at_fermi_level_with_spin_orbit_per_eV_per_atom": 1.45, "dimensions_of_bonding": 3, "is_polar": false, "nearest_neighbours_Å": {"Nb–Nb": 2.53, "Nb–Pt": 2.91, "Nb–In": 2.95}, "neighbours": {"Nb": "10 Nb (1 at 2.53, 1 at 2.70 and 8 at 3.21 Å), 2 Pt at 2.91 Å and 2 In at 2.95 Å", "Pt": "12 Nb at 2.91 Å [distorted icosahedron]", "In": "12 Nb at 2.95 Å [icosahedron]"}, "lowest_mixture_of_other_formulas": [{"formula": "Nb13Pt3", "space_group": "Fm-3", "share_of_atoms": 0.667, "formation_energy_eV_per_atom": -0.37, "structure_is_from": "our own calculations"}, {"formula": "Nb3In", "space_group": "P4/mmm", "share_of_atoms": 0.244, "formation_energy_eV_per_atom": -0.085, "structure_is_from": "Alexandria"}, {"formula": "Nb2In5", "space_group": "P4/mbm", "share_of_atoms": 0.09, "formation_energy_eV_per_atom": -0.135, "structure_is_by_analogy": true}], "energy_above_that_mixture_meV_per_atom": 35}, "notes_on_the_results": {"notes": ["No lower state came from starting with parallel or opposed spins. The first, coarse run had moments, which died in the relaxation."]}, "run_times": {"relaxation_and_ground_state": ["The learned potential PET-MAD, first guess at the structure, which DFT may not use (8 atoms): 14 s on 4 vCPUs (Intel Xeon).", "r²SCAN single point, 10 runs: from 6 s to 46 s (both of those: 8 atoms, 250 k-points, spin-polarised, light settings) on 4 vCPUs, summing to 3.1 min.", "r²SCAN relaxation, 2 runs (8 atoms, 250 k-points, spin-polarised, 6 steps): 21 to 38 s each on 4 vCPUs (AMD EPYC).", "r²SCAN single point with band energies (8 atoms, 432 k-points, bands at 100 k-points): 16 s on 4 vCPUs (Intel Xeon 6975P-C).", "r²SCAN single point with density of states (8 atoms, 128 k-points, 1,024-point k-mesh for the density of states): 7 s on 4 vCPUs (AMD EPYC 9R45).", "r²SCAN+SOC single point with density of states (8 atoms, 128 k-points, 1,024-point k-mesh for the density of states): 19 s on 4 vCPUs (AMD EPYC 9R45).", "Together these used 20 vCPU-minutes."]}}